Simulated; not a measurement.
{"step": "Ga–H + H on an anion → bare Ga + H₂, in a cell of charge +1", "site": "a dangling bond on Ga, backed by two As and one O", "place": "0.8 Å into the GaAs from interface 1, the upper cation-terminated (001) face of GaAs under Al₂O₃", "stack": "Al₂O₃ on Ga-terminated GaAs(001)", "series": ["H that takes the H off one passivated site (at H115, a dangling bond on Ga, backed by two As and one O) in a stack of Al₂O₃ on Ga-terminated GaAs(001), by that H", "the step X–H + H on an anion → bare X + H₂, in a cell of charge +1 (X is the site's own atom), at the dangling bonds in a stack of Al₂O₃ on Ga-terminated GaAs(001)"], "model": "The clean cell has 257 atoms and is 11.3 × 11.3 Å in the plane. It repeats 18 Å of GaAs and 13 Å of amorphous Al₂O₃, with no vacuum. The cell is a periodic stack of 18 Å of GaAs(001), at its own r²SCAN lattice in the plane, and 13 Å of amorphous Al₂O₃, of about 3.2 g/cm³. The channel's two faces have 31 Ga–O and 2 Ga–H bonds. The film has just enough oxygen to close every shell. The learned potentials NEP89 and PET-MAD melted the film and cooled it over about 140 ps, with restraints that kept the faces' chosen bonds, the layers and a small dipole, and kept it from crystallising. It was chosen from several such quenches for a clean gap and a weak field in the channel, in r²SCAN. r²SCAN made and undid 24 defects in it, to let it settle, and relaxed its atoms and its period. A real interface has many local structures, and this is only one model.", "method": "Plane-wave PAW DFT in our DFT code, with waves that fade out about a cutoff of 510 eV and end at 561, the one k-point (¼, ¼, ¼) and 0.01 eV of Gaussian smearing. A model of springs sketched routes for this step, with its possible partners and the sides from which they meet. A learned potential followed those, and proposed 4 routes. The meta-GGA r²SCAN took a single point at each one's top, and relaxed the ends of each, with all atoms free in a fixed lattice. It ran a climbing-image nudged elastic band of five inner images on 2 of them, and the one with about the lowest top is given, with a preference for the named bonds and for low ends. The screened hybrid HSE06 then relaxed that route's ends and band again. The values in the double range-separated hybrid HISS are single points on HSE06's structures. A charge's periodic images are removed by this study's own solution of Komsa and Pasquarello's model for layered dielectrics. A band edge is the bulk's in the same functional, lined up by the potential in its layer. Every functional's start, top and end were solved with a search for lower electronic states. This is one step at one site of one model, and another mechanism can be lower. The energies have no vibrations, tunnelling or temperature.", "known_errors": "Against 10 measured activation energies of H₂'s reaction with dangling bonds and of the H's loss, with zero-point terms, HSE06 was 0.35 eV off on average (16% of their size). That missed our marks, but beat predicting no change between like cases. The others' mean misses were: HISS 0.36 eV (17%), r²SCAN 0.39 eV (18%). At the Si and Ge of a channel, its barriers counted from H₂ in the gas were on average 0.33 eV too low (21%), and its energies to free an H atom 0.48 eV too high (18%). Some of the measured barriers count from H₂ dissolved in the oxide, which could move that first error by 0.1 eV (6%) either way. Those are all in Si, SiGe, SiC or SiO₂, and no other material's, passivant's or step's energy was checked. This stack's HSE06 barrier for holes from GaAs into amorphous Al₂O₃, as a mean over its interfaces, is 0.04 eV (1%) under the median of 3 laboratories' measurements, which span 0.7 eV. This stack's HSE06 barrier for electrons from the valence edge of GaAs into amorphous Al₂O₃, as a mean over its interfaces, is 0.83 eV (24%) under the median of 2 laboratories' measurements. In 162 cases drawn at random, a wider search from another seed found a top over 0.1 eV lower in r²SCAN for 11, by up to 1.05 eV (65% of its barrier). In 124 cases, VASP's r²SCAN barrier on the same structures differed by 0.01 eV on average (0.9%). A site alone was relaxed once from the clean stack's structure, with no search for lower forms. ", "conventions": "The reaction energy is the end's less the start's. Each is this route's own local minimum, with the reactants or the products side by side, and their lowest form can lie well under it. Atoms keep their numbers in the clean stack, but for added ones and the site's own H, which follow those, and z runs across the layers. Each near atom is given in one periodic image, so a bond may cross the cell's edge. An IAO charge is an atom's charge in our DFT code's intrinsic atomic orbitals. This thin cell's gap is wider than the bulk's, so it can hold a carrier on atoms that it would leave in a thick layer.", "bonds_in_HSE06": {"broken": ["Ga103–H258", "O110–H259"], "formed": ["O110–Al192", "H258–H259"]}, "barrier_eV": {"HSE06": 0.77, "HISS": 0.86, "r²SCAN": 0.68}, "reverse_barrier_eV": {"HSE06": 0.06, "HISS": 0.02, "r²SCAN": 0.07}, "reaction_energy_eV": {"HSE06": 0.71, "HISS": 0.83, "r²SCAN": 0.61}, "eV over the neutral dangling bond alone, H₂ in the gas and a hole at the valence edge of GaAs": {"start": {"HSE06": -1.49, "HISS": -1.86, "r²SCAN": -1.14}, "top": {"HSE06": -0.72, "HISS": -1.01, "r²SCAN": -0.46}, "end": {"HSE06": -0.78, "HISS": -1.03, "r²SCAN": -0.53}}, "agreement_of_the_functionals": {"spread_of_the_barrier": "0.18 eV, or 23% of HSE06's barrier", "all_give_the_reaction_energy_one_sign": true}, "paths": {"HSE06": {"distance_along_it_angstrom": [0.0, 0.16, 0.9, 1.34, 1.75, 2.01, 2.62], "uncorrected_energy_eV": [0.0, 0.0, 0.42, 0.77, 0.77, 0.76, 0.72], "lengths_angstrom": {"Ga103–H258": [1.55, 1.55, 1.63, 1.83, 1.99, 2.06, 2.27], "O110–Al192": [3.17, 3.1, 3.24, 3.04, 2.73, 2.5, 2.09], "O110–H259": [0.98, 0.98, 1.14, 1.67, 2.0, 2.1, 2.21], "H258–H259": [1.47, 1.5, 1.07, 0.8, 0.77, 0.77, 0.76]}}, "r²SCAN": {"distance_along_it_angstrom": [0.0, 0.43, 0.81, 1.27, 1.53, 1.96, 2.38], "uncorrected_energy_eV": [0.0, 0.07, 0.5, 0.68, 0.68, 0.65, 0.62], "lengths_angstrom": {"Ga103–H258": [1.55, 1.56, 1.67, 1.88, 1.97, 2.11, 2.29], "O110–Al192": [3.15, 3.21, 3.14, 2.91, 2.69, 2.28, 2.08], "O110–H259": [0.98, 1.0, 1.27, 1.78, 1.97, 2.17, 2.22], "H258–H259": [1.46, 1.31, 0.97, 0.79, 0.77, 0.76, 0.76]}}}, "hydrogen's_vibrations_in_r²SCAN": {"moving_atoms_with_all_others_held": ["H258", "H259"], "harmonic_modes_per_cm": {"start": [483, 594, 706, 1083, 2054, 3243], "top": [226, 355, 553, 852, 1117, 3608], "end": [223, 272, 507, 587, 698, 4146]}, "note": "The top's unstable mode needs atoms that are held here, so it isn't among these, and the top's zero-point term keeps a mode too many.", "zero_point_energy_to_add_eV": {"barrier": {"H": -0.09, "D": -0.064}, "reverse_barrier": {"H": 0.017, "D": 0.012}, "reaction_energy": {"H": -0.107, "D": -0.076}}}, "rates": {"about": "Estimates as (kT/h) exp(−barrier/kT), with any zero-point term above, and with no entropy or tunnelling. They are for atoms that already lie as at that end, so the supply of a reactant isn't in them. A barrier under 0.15 eV has none, nor has a path with no top between its ends, or an end that is held or that lies over a dip. The isotope ratio is from the harmonic partition functions of the modes above. An error of 0.1 eV is a factor of 18 at 125 °C, and of 6 at 400 °C.", "forward at 125 °C": {"log10_per_second": {"HSE06": 4.3, "HISS": 3.2, "r²SCAN": 5.5}, "spread_in_decades": 2.3, "rate_over_that_with_D_for_every_moving_H": 1.7}, "forward at 400 °C": {"log10_per_second": {"HSE06": 8.1, "HISS": 7.4, "r²SCAN": 8.7}, "spread_in_decades": 1.3, "rate_over_that_with_D_for_every_moving_H": 1.2}}, "electrons_in_HSE06": {"gap of GaAs, eV": 1.25, "start": {"iao_charges": {"H258": -0.18, "H259": 0.38, "Ga103": 0.39, "O110": -0.75}}, "top": {"iao_charges": {"H258": -0.05, "H259": 0.18, "Ga103": 0.52, "O110": -0.86}}, "end": {"iao_charges": {"H258": 0.04, "H259": 0.06, "Ga103": 0.55, "O110": -0.83}}}, "ends_in_HSE06": {"start": [{"atom": "H258", "bonds_angstrom": {"Ga103": 1.554}}, {"atom": "H259", "bonds_angstrom": {"O110": 0.979}}, {"atom": "Ga103", "bonds_angstrom": {"H258": 1.554, "O106": 1.912, "As92": 2.394, "As93": 2.431}, "bond_angles_degrees": [101.5, 101.6, 104.3, 115.1, 116.6, 117.1]}, {"atom": "O110", "bonds_angstrom": {"H259": 0.979, "Al181": 1.879, "Ga98": 1.997}, "bond_angles_degrees": [100.7, 101.4, 154.6]}], "end": [{"atom": "H258", "bonds_angstrom": {"H259": 0.759}}, {"atom": "H259", "bonds_angstrom": {"H258": 0.759}}, {"atom": "Ga103", "bonds_angstrom": {"O106": 1.849, "As92": 2.349, "As93": 2.402}, "bond_angles_degrees": [110.6, 119.8, 125.6]}, {"atom": "O110", "bonds_angstrom": {"Ga98": 1.877, "Al181": 1.89, "Al192": 2.09}, "bond_angles_degrees": [101.8, 118.4, 134.5]}]}, "near_atoms_in_HSE06_angstrom": {"start": {"H259": [-0.7, -0.3, 0.1], "H258": [0.55, 0.47, 0.12], "O110": [-1.12, -0.93, 0.72], "Ga103": [1.05, 1.42, -1.0], "Al181": [-0.17, -0.58, 2.3], "O211": [0.22, 1.45, 2.37], "O242": [1.73, -0.8, 2.2], "Ga98": [-2.16, -2.07, -0.55], "O106": [2.04, 2.71, 0.01], "As93": [2.35, -0.1, -2.38], "As92": [-0.65, 2.71, -2.09], "O105": [2.32, -2.77, -0.04], "Al137": [1.16, 3.06, 1.6], "O255": [-1.74, -0.04, 3.2], "As90": [-0.46, -3.04, -2.08], "O233": [-0.29, -2.36, 2.88], "As89": [-3.25, -0.25, -1.92], "Al147": [2.58, 0.64, 2.9], "O112": [-0.37, 3.78, 0.74], "Al192": [-3.5, 0.3, 2.43], "O135": [-2.88, 2.06, 2.45], "Al175": [0.53, -3.78, 2.21], "O108": [-3.32, -3.34, 0.23], "O111": [-4.77, 0.56, 1.07], "Ga104": [3.6, 3.53, -0.6], "O168": [-4.33, -1.35, 2.46], "Ga87": [0.92, 4.09, -3.39]}, "top, those over 0.1 Å from the start": {"H259": [0.0, 0.0, 0.0], "H258": [0.78, 0.16, -0.04], "O110": [-1.2, -0.87, 0.76], "Ga103": [1.12, 1.53, -1.21], "Al181": [-0.25, -0.63, 2.24], "O211": [0.2, 1.48, 2.27], "Ga98": [-2.1, -1.96, -0.42]}, "end, those over 0.1 Å from the start": {"H259": [-0.1, 0.0, -0.12], "H258": [0.6, -0.29, -0.17], "O110": [-1.82, -0.68, 1.08], "Ga103": [1.15, 1.61, -1.27], "Al181": [-0.33, -0.55, 2.24], "O211": [0.18, 1.45, 2.19], "O242": [1.67, -0.78, 2.12], "Ga98": [-2.31, -1.85, -0.3], "As92": [-0.75, 2.71, -2.09], "O255": [-1.63, 0.09, 3.38], "As90": [-0.57, -2.91, -1.93], "O112": [-0.37, 3.86, 0.67], "Al192": [-3.33, 0.2, 2.22], "O135": [-2.82, 2.03, 2.38]}}, "other_routes_in_r²SCAN": ["Its top lies 0.15 eV over the given one's."], "run_times": ["r²SCAN relaxation in our DFT code (257 atoms): 99 s on 16 vCPUs (AMD EPYC).", "r²SCAN single point with a search for lower states in our DFT code, 5 runs (256 to 258 atoms): 109 to 271 s each on 32 vCPUs (AMD EPYC, AMD EPYC 9755, Intel Xeon).", "sketches of the reaction's routes from a model of springs: 5 s on 2 vCPUs (AMD EPYC).", "searches for saddles and their ends with a learned potential, and not DFT (258 atoms): 44 s on one shared H100.", "r²SCAN single point in our DFT code, 4 runs (258 atoms): 66 to 174 s each on 16 vCPUs (AMD EPYC, Intel Xeon).", "r²SCAN relaxation of a reaction's end in our DFT code, 9 runs (256 to 258 atoms): 152 to 692 s each on 16 vCPUs (AMD EPYC, AMD EPYC 9755, Intel Xeon).", "r²SCAN elastic band in our DFT code, 2 runs (258 atoms): 1,084 to 1,087 s each on 32 vCPUs (Intel Xeon).", "HSE06 relaxation in our DFT code (257 atoms): 25 s on one H200.", "HSE06 single point with a search for lower states in our DFT code (257 atoms): 46 s on one H200.", "HSE06 relaxation of a reaction's end in our DFT code, 3 runs (256 to 258 atoms): 16 to 33 s each on one H100.", "HSE06 elastic band in our DFT code (258 atoms): 139 s on one H100.", "HSE06 single point with a search for lower states in our DFT code, 4 runs (256 to 258 atoms): 49 to 64 s each on one H100.", "HISS single point with a search for lower states in our DFT code, 4 runs (256 to 258 atoms): 65 to 71 s each on one H100.", "HISS single point with a search for lower states in our DFT code (257 atoms): 120 s on one H200.", "r²SCAN displacements of hydrogen in our DFT code, 3 runs (258 atoms): 685 to 1,138 s each on 16 vCPUs (AMD EPYC 9755, Intel Xeon)."]}